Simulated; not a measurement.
{"formula": "Tl3LaNp2S6", "space_group": "C2/m", "property": "effective masses", "method": {"name": "r²SCAN+rVV10 without spin–orbit coupling or phonons, as the bare bands' conductivity masses, averaged over each edge's carriers at 300 K", "program": "The DFT code and BoltzTraP2 26.3.1"}, "notes": ["A carrier's mass is the harmonic mean over directions.", "The distance to the next band is the least at one k-point, among the states within 0.1 eV of the edge.", "The masses are averaged over magnetic domains.", "The moments are held in their order, which a real crystal may have lost at 300 K. Another order, even of nearly the same energy, can halve or double a heavy mass.", "In reality an actinide's 5f bands are much changed by spin–orbit coupling and by correlation, which are left out, so the figures for any edge that is made of them are only a rough guide.", "The remaining notes are on the crystal's structure and ground state.", "A partly filled 5f shell has several states in r²SCAN, and a calculation can end in one that is up to 0.1 eV per atom above the lowest, with another gap and another ranking of the magnetic orders.", "The ground state's moments on neptunium are the spins alone, without the orbital moments that spin–orbit coupling brings. The real moments on neptunium, and their order, may be quite different, or they may vanish.", "r²SCAN puts the filled 5f levels of neptunium too high and the empty ones too low, so the real gap may be much wider than r²SCAN's.", "With spin–orbit coupling a gap in r²SCAN+rVV10 is usually too narrow, so it needn't be nearer the real one than the gap without.", "r²SCAN+rVV10 can choose the wrong magnetic order, or give one to a crystal that really has none."], "caution": "Some of these results are doubtful; see the notes after them.", "values": {"electron_mass_mₑ": 2.0, "electron_masses_by_direction_mₑ": {"normal to the bc plane": 1.6, "along b": 1.8, "along c": 3.1}, "electron_density_of_states_mass_mₑ": 4.0, "effective_density_of_conduction_states_at_300_K_per_cm3": 2e+20, "distance_to_the_next_conduction_band_of_its_spin_eV": 0.0, "hole_mass_mₑ": 12, "hole_masses_by_direction_mₑ": {"along b": 7.5, "at 9° from a": 10, "at 9° from the normal to the ab plane": 44}, "hole_density_of_states_mass_mₑ": 10, "effective_density_of_valence_states_at_300_K_per_cm3": 8.3e+20, "distance_to_the_next_valence_band_of_its_spin_eV": 0.01}, "structure": {"cell": {"a": 7.211, "b": 12.481, "c": 7.755, "beta": 108.03}, "sites": [["Tl", "2a", 0, 0, 0], ["Tl", "4g", 0, 0.3341, 0], ["La", "2d", 0, 0.5, 0.5], ["Np", "4h", 0, 0.1667, 0.5], ["S", "4i", 0.2268, 0, 0.7032], ["S", "8j", 0.2391, 0.3294, 0.7054]], "relaxed_in": "r²SCAN+rVV10", "starting_structure": "a calculated one from the Alexandria database"}, "ground_state": {"method": "r²SCAN+rVV10", "program": "dft", "energy_above_hull_meV_per_atom": 13, "magnetic_order": "antiferromagnetic"}, "notes_on_the_results": {"notes": ["The magnetic cell is twice as large as the crystal's primitive cell. That folds the bands, so the next band can be the same one, brought from another wavevector."], "on_the_method": {"known_error": "We have no test on magnets or on bands as narrow as its holes', whose masses depend strongly on the functional, and whose real carriers often hop as small polarons."}}, "run_times": {"this_property": ["r²SCAN+rVV10 single point with band energies, 7 runs (24 atoms, 72 k-points, spin-polarised): from 13 min (bands at 46 k-points) to 23 min (bands at 320 k-points) on 16 vCPUs (Intel Xeon), summing to 2.2 h.", "BoltzTraP2, band interpolation and Boltzmann transport (24 atoms, 38 bands, 610 irreducible k-points): 39 s on 4 vCPUs (Intel Xeon).", "Together these used 35 vCPU-hours."]}}